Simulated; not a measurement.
{"formula": "Fe4N", "space_group": "Pm-3m", "property": "relaxed structure and ground state", "method": {"name": "OFR2", "program": "VASP 6.6.1", "in_general": "The crystal is relaxed with density functional theory in VASP, a plane-wave PAW code, using OFR2, a meta-GGA functional that takes the density's Laplacian in place of the orbitals' kinetic energy, with spin. DFT starts from a learned potential's guess (PET-MAD or PET-OMat) where that lies near the starting structure, and from the starting structure too where the guess goes far. A few collinear magnetic orders are tried wherever a moment survives, and the relaxation keeps the starting symmetry unless such an order lowers it. All this is at 0 K, for perfectly ordered crystals, without zero-point energy, spin–orbit coupling, a Hubbard U or long-range dispersion forces. VASP gives the energies, forces and stresses, and our own optimiser moves the atoms and the cell, with the stress corrected for the finite cutoff. In our tests 14 of 17 magnets with up to four atoms gave a result, for 4 to 38 core-hours each, and most larger ones hadn't after three hours on 16 CPUs. Its stress missed its energy's slope by enough to move the volumes of elemental H, Mn and Fe by 4 to 5%, and its forces on Zr were noisy by up to 0.08 eV/Å. Two elements that it doesn't take here converged in it to energies that seem too low by over 0.1 eV per atom, and a compound could do the same.", "caveats": ["In our tests this functional took one or more elements, which it isn't run on, to energies that seem too low by over 0.1 eV per atom. A compound could do the same.", "This is the accepted structure, with N in an octahedron of Fe. It has also been described in P-43m."]}, "values": {"volume_Å3_per_atom": 10.65, "density_g_per_cm3": 7.4, "formation_energy_eV_per_atom": -0.047, "band_gap_eV": 0.0, "magnetic_order": "ferromagnetic", "net_spin_moment_μB_per_formula_unit": 10.25, "largest_atomic_spin_moment_μB": 3.03}, "structure": {"cell": {"a": 3.762}, "sites": [["Fe", "1a", 0, 0, 0], ["Fe", "3c", 0, 0.5, 0.5], ["N", "1b", 0.5, 0.5, 0.5]], "relaxed_in": "OFR2", "starting_structure": "a calculated one from the Alexandria database", "before_relaxation": {"space_group": "Pm-3m", "cell": {"a": 3.793}, "sites": [["Fe", "1a", 0, 0, 0], ["Fe", "3c", 0, 0.5, 0.5], ["N", "1b", 0.5, 0.5, 0.5]]}}, "notes_on_the_results": {"notes": ["Relaxed Fe₄N: space group Pm-3m, 5 atoms in the primitive cell, 10.65 Å³ per atom, 7.40 g/cm³", "Neighbours: Fe1 has 12 Fe at 2.66 Å [cuboctahedron]. Fe2 has 2 N at 1.88 Å (180° apart) and 12 Fe at 2.66 Å. N has 6 Fe at 1.88 Å [NFe₆ octahedron].", "Formation energy: −0.047 eV per atom, from ferromagnetic bcc Fe (space group Im-3m) and N₂ molecules.", "Magnetism: ferromagnetic, with a net moment of 10.25 μB per formula unit (μ₀M = 2.243 T). The pairs that N bridges at over 140° are Fe–N–Fe at 3.76 Å (180°). The moments within atomic spheres, whose radii are about 0.4 of each atom's shortest bond and so grow with it, are Fe1 3.03, Fe2 2.26, N 0.07 μB.", "This is the lowest state found from 16 collinear starts. On the structure relaxed from parallel spins, rougher runs with fewer k-points give the states these energies in meV per Fe, by the share of pairs that are opposed: parallel, 0; 1/3 of Fe1–Fe2 at 2.66 Å, 2/3 of Fe2–Fe2 at 2.66 Å and 1/3 of bridged Fe2–Fe2 at 3.76 Å, +54; 1/4 of Fe1–Fe2 at 2.66 Å, 1/4 of Fe2–Fe2 at 2.66 Å and half of bridged Fe2–Fe2 at 3.76 Å, +74; half of Fe1–Fe2 at 2.66 Å, half of Fe2–Fe2 at 2.66 Å and all of bridged Fe2–Fe2 at 3.76 Å, +149. With each relaxed and with the full k-points, the best other state lies 19.1 meV per Fe higher. The best other state turns over less often than the simplest orders do, as with two layers up and two down, or unevenly, as with one spin in four. The lowest of those simplest orders lies at +188 meV per Fe in the rougher runs. The list leaves out further states, from +77 up.", "Band gap (OFR2): none, so it is a metal. The density of states at the Fermi level, averaged over about 0.1 eV, is 0.71 per eV per atom. Its spin polarisation is 65%, in favour of the minority spin."]}, "run_times": {"this_calculation": ["The learned potential PET-OMat, first guess at the structure, which DFT may not use (5 atoms): 9 s on 4 vCPUs (AMD EPYC).", "VASP, OFR2 single point, 19 runs: from 85 s (5 atoms, 500 k-points, light settings) to 28 min (5 atoms, 500 k-points, spin-polarised, light settings) on 4 vCPUs (AMD EPYC), summing to 2.8 h.", "VASP, OFR2 single point, 3 runs (spin-polarised): from 6.7 min (20 atoms, 108 k-points, light settings) to 26 min (10 atoms, 432 k-points) on 16 vCPUs, summing to 53 min.", "The learned potential PET-OMat, finite-difference Hessian to precondition DFT's relaxation, 7 runs: from 9 s to 13 s (both of those: 10 atoms) on 4 vCPUs (AMD EPYC), summing to 82 s.", "VASP, OFR2 relaxation, 7 runs (spin-polarised): from 12 min (5 atoms, 500 k-points, 3 steps) to 2.0 h (10 atoms, 432 k-points, 3 steps) on 16 vCPUs (AMD EPYC), summing to 5.0 h.", "VASP, OFR2 single point, with its SCF unconverged, 2 runs (5 atoms, 864 k-points, spin-polarised): 51 to 70 min each on 16 vCPUs (AMD EPYC).", "VASP, check of an input that wasn't run, unfinished, 2 runs: 2 s each on 16 vCPUs (AMD EPYC).", "VASP, OFR2 relaxation, with its SCF unconverged (10 atoms, 432 k-points, spin-polarised): 83 min on 16 vCPUs (AMD EPYC).", "VASP, OFR2 single point with band energies (5 atoms, 864 k-points, bands at 85 k-points, spin-polarised): 4.3 min on 16 vCPUs (AMD EPYC).", "Together these used 160 vCPU-hours."]}}